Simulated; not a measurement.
{"formula": "V4O7F5", "space_group": "P1", "property": "magnetic ground state among collinear orders", "method": {"name": "r²SCAN+U (U = 1 eV on V)", "program": "dft", "known_error": "On oxides and halides with a U in our tests, it told rightly whether a magnet has a net moment or is an antiferromagnet in 158 of 184, missed measured ordered moments by 0.3 μB on average, and gave an order to 10 of 11 that really have none. Its competing phases and elements may have used any of our builds. Put on one zero, their energies agreed within 0.13 meV per atom in nine of ten, but about one magnetic run in fifty ended in another state."}, "notes": ["The moments are spins alone, and a site's is that within a sphere whose radius is about 0.4 of its atom's shortest bond.", "A label such as V1 counts that element's sites, in the structure's order.", "A U can give moments to a compound with one d electron that really has none, as it does the metal SrVO₃, and VO₂, whose ions really pair."], "caution": "Some of these results are doubtful; see the notes after them.", "structure": {"cell": {"a": 5.091, "b": 5.256, "c": 8.729, "alpha": 73.72, "beta": 89.47, "gamma": 61.03}, "sites": [["V", "1a", 0, 0, 0], ["V", "1a", 0.1952, 0.4976, 0.7478], ["V", "1a", 0.5177, 0.9959, 0.5021], ["V", "1a", 0.771, 0.4743, 0.2517], ["O", "1a", 0.047, 0.6886, 0.873], ["O", "1a", 0.0916, 0.1857, 0.8403], ["O", "1a", 0.4696, 0.18, 0.6319], ["O", "1a", 0.5851, 0.1933, 0.3425], ["O", "1a", 0.9164, 0.6867, 0.1732], ["O", "1a", 0.9252, 0.6857, 0.5861], ["O", "1a", 0.9575, 0.1927, 0.1254], ["F", "1a", 0.0856, 0.1818, 0.4356], ["F", "1a", 0.4104, 0.6896, 0.0861], ["F", "1a", 0.4362, 0.6675, 0.6795], ["F", "1a", 0.5273, 0.6989, 0.3853], ["F", "1a", 0.5924, 0.1772, 0.9278]], "relaxed_in": "r²SCAN+U (U = 1 eV on V)", "starting_structure": "a calculated one from the Materials Project"}, "values": {"magnetic_order": "antiferromagnetic", "kind_of_order_is_decided_in_this_method": true, "net_moment_μB_per_formula_unit": 0.0, "site_moments_μB": {"V1": [0.1, -0.1], "V4": [0.7, -0.7], "O5": [0.12, -0.12], "O7": [0.06, -0.06]}, "list_of_orders": [{"order": "the ground state's order (spins opposed in all of the V4–V4 pairs at 5.09 Å, half at 5.26 Å and none at 8.73 Å)", "energy_meV_per_magnetic_atom": -1.3}, {"order": "spins opposed in all of the V4–V4 pairs at 5.09 Å, half at 5.26 Å and all at 8.73 Å", "energy_meV_per_magnetic_atom": -1.3}, {"order": "spins opposed in none of the V4–V4 pairs at 5.09 Å, all at 5.26 Å and none at 8.73 Å", "energy_meV_per_magnetic_atom": -0.7}, {"order": "spins opposed in none of the V4–V4 pairs at 5.09 Å, all at 5.26 Å and all at 8.73 Å", "energy_meV_per_magnetic_atom": -0.7}, {"order": "parallel spins", "energy_meV_per_magnetic_atom": 0}]}, "ground_state": {"method": "r²SCAN+U", "program": "dft", "energy_above_hull_meV_per_atom": 17}, "notes_on_the_results": {"notes": ["By their coarse meshes of k-points, the list's energies can be several meV off.", "Another structure of this formula, one from the Materials Project in space group P1 too but with its atoms arranged differently, lies 6 meV per atom below the crystal.", "Spins are opposed in all of the V4–V4 pairs at 5.09 Å and in half at 5.26 Å. The spins form alternating (100) layers, 4.4 Å apart.", "This is the lowest state found from nine collinear starts. The list's distances and energies, per magnetic atom, are from rougher runs with fewer k-points, on the structure relaxed from parallel spins. With the full k-points, and relaxed only where that promised a gain, this state lies 1.3 meV per magnetic atom below parallel spins. Relaxing this order promised next to no gain, so its structure is the one to which the parallel start relaxed. The list leaves out further states, from 0.0 up. The atoms that count as magnetic here are 1/4 of the V.", "The electrons with a U may settle in several states, and this is the lowest that a search found in this cell."]}}